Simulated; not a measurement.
{"formula": "K2AgAs", "space_group": "Cmcm", "property": "band gap under pressure", "method": {"name": "r²SCAN+rVV10, from cells of slightly less and more volume with the shape and atoms relaxed, at 0 K", "program": "dft", "known_error": "In our tests of r²SCAN on nine mostly stiff crystals without moments, the gap's dE/d ln V was on average 1.0 eV from the measured one and its dE/dP 7 meV per GPa, though a soft crystal's error per GPa can be many times that."}, "notes": ["The remaining notes are on the crystal's structure and ground state.", "The gap in r²SCAN+rVV10 is typically 20 to 30% too narrow, by our tests."], "caution": "Some of these results are doubtful; see the notes after them.", "structure": {"cell": {"a": 9.894, "b": 7.873, "c": 5.949}, "sites": [["K", "8g", 0.1713, 0.3577, 0.25], ["Ag", "4a", 0, 0, 0], ["As", "4c", 0, 0.7391, 0.25]], "relaxed_in": "r²SCAN+rVV10", "starting_structure": "a measured one from the Crystallography Open Database"}, "values": {"gap_slope_with_pressure_meV_per_GPa": 4.3, "gap_slope_with_log_volume_eV": -0.11, "least_direct_gap_slope_with_log_volume_eV": 0.45, "hydrostatic_bulk_modulus_GPa": 25.0}, "ground_state": {"method": "r²SCAN+rVV10", "program": "dft", "energy_above_hull_meV_per_atom": 0, "band_gap_eV": 1.47, "magnetic_order": "none"}, "notes_on_the_results": {"notes": ["With 2% less and more volume (steps of 0.02 in ln V), and the shape and atoms relaxed, the pressure changes by +0.52 and −0.48 GPa, which is a bulk modulus of 25.0 GPa. Each 1% of volume changes a by 0.39%, b by 0.24% and c by 0.37%.", "The r²SCAN+rVV10 gap changes by +2 meV when squeezed and by −2 meV when stretched, so dE/d ln V is −0.11 eV and dE/dP is 4.3 meV per GPa.", "The least direct gap changes by −9 meV when squeezed and by +9 meV when stretched, so its dE/d ln V is 0.45 eV and its dE/dP is −18.0 meV per GPa.", "A slope of under 1 eV in the volume is within the method's error, so even its sign is unsure.", "The remaining notes are on the crystal's structure and ground state.", "The crystal's relaxation began in space group C222_1 with 8 atoms in the primitive cell, and ended within 0.03 Å of the higher symmetry of space group Cmcm."]}, "run_times": {"this_property": ["r²SCAN+rVV10 relaxation in a fixed cell, 6 runs (8 atoms, 180 k-points): from 6 s (1 step) to 23 s (4 steps) on 16 vCPUs, summing to 77 s.", "r²SCAN+rVV10 single point with band energies, 3 runs (8 atoms, 36 k-points, bands at 58 k-points): 13 s each on 4 vCPUs (AMD EPYC), summing to 39 s.", "Together these used 23 vCPU-minutes."]}}